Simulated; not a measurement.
{"property": "formation energy and charge levels of a defect in a 2D semiconductor or insulator", "host": "monolayer WSe₂ (2H) under 2% biaxial compression", "formula": "WSe2", "defect": "S on a site of Se", "symbol": "S_Se", "series": ["Atoms on a site of Se, in monolayer WSe₂ under 2% biaxial compression, with what is put in changing", "S_Se in monolayer WSe₂, with the biaxial strain changing"], "method": "Plane-wave PAW DFT in our DFT code, on a free-standing monolayer that repeats only in its plane, with no symmetry and no vibrations. r²SCAN+rVV10 made 44 rough relaxations in a cell of 48 sites at one k-point, from different sites, remade bonds, random moves and net spins, and from the lowest neutral shapes among 120 relaxations in a learned potential. The search had no starts from the learned potential PET-MAD. In 3,051 other cases its starts gave a neutral form over 0.1 eV (4% of a typical gap) below the other first starts' in 1.0%, and such a form of another defect in 2.4%. That test covered only neutral states. r²SCAN+rVV10 relaxed the lowest few at each charge in the main cell of 108 sites at Γ, and HSE06, which has no dispersion here, relaxed the lowest few of those, and each charge's shape at the next. r²SCAN+rVV10 also tried HSE06's lowest. rev-vdW-DF2 relaxed only r²SCAN+rVV10's lowest, or failing that HSE06's. Each of these three functionals has its own lattice, which is strained and held. Forces were brought under 0.025 eV/Å. The charges from −2 to +2 were tried. The screened hybrid is a single point on HSE06's structure. It is r²SCAN with a share of exact exchange that follows the sheet's calculated screening, from 7% at short range to 100% at long range. Spin–orbit coupling is only in the values that name it, which are single points with any moment along the normal. Each listed charge's lowest state in the main cell was tested by our DFT code's search for lower electronic states. A charged cell is corrected to a lone defect by our own form of the dielectric-slab correction (after Komsa and others, Phys. Rev. X 4, 031044), with r²SCAN+rVV10's static polarisabilities and the far atoms' potentials.", "lab_check_and_known_error": "This kind missed its lab check for levels, sites and ionisation energies, and passed it for the type of doping. The levels were measured by tunnelling in Mo and W dichalcogenides on substrates, while these sheets are free, and are themselves uncertain by 0.1 to 0.35 eV. With spin–orbit shifts added, HSE06's one-electron levels missed 21 measured depths by 0.30 eV on average (14% of the gap, against a mark of 10%), mostly by being shallower, and ordered 87% of clearly different pairs rightly. Its charge transition levels missed 12 by 0.29 eV (15%), the screened hybrid's by 0.27 (14%), and both ordered only 55% rightly. HSE06 had the measured type of doping in 24 of 26 cases, and the site, shape or spin in 10 of 14, some of them measured on thicker crystals, and two hosts' ionisation energies missed by 3% on average. Before doubtful measurements were set aside those were 25 of 29, 10 of 15 and, for three hosts, 6%. No formation energy was checked against a measurement. In r²SCAN+rVV10, and mostly in Mo and W dichalcogenides, a cell about twice as large moved formation energies and levels by 0.02 eV on average (under 1% of the mean energy or gap), though a shallow carrier's can move by 0.2. In that functional VASP repeated 49 formation energies to 0.02 eV on average (0.7% of their mean size), and 99 levels to under 0.01 eV (0.3% of the gap). In 59 cases from across this kind, a search with three times the starts found an HSE06 state that was over 0.1 eV lower (4% of a typical gap) at 10 of 195 charges, by up to 0.85 eV, though at none in a Mo or W dichalcogenide.", "definitions": "A defect counts as named while its guests stay near their sites and no other atom leaves its own by most of a bond. Other defects of the same atoms, such as swaps, weren't searched in full. Charge transition levels are thermodynamic, between the lowest shapes and spins found at each charge, and include the weakly screened energy of charging a sheet in vacuum. Of the band gaps, only the screened hybrid's and G₀W₀'s have that energy too, so a level just beyond another method's edge (a negative depth) can be inside a free sheet's gap. The screened hybrid's depths can be a few tenths of an eV too large, as its gap is mostly wider than G₀W₀'s and lacks spin–orbit coupling. A substrate or a dielectric would narrow the gap, and make donors and acceptors shallower. A carrier spreads over the cell if its mean weight on the outer half of the atoms is over 60% of that on all. A charge that is only such a carrier isn't counted, and a method that doesn't hold a charge has no value for its levels. A defect that is positive at mid-gap acts as a donor, and one that is negative as an acceptor, while a neutral one may still be a deep trap. There two charges are given where a level lies within 0.1 eV, and a neutral defect's spread carrier counts as given up. The screening length is 2π times the in-plane polarisability. One-electron levels are Kohn–Sham eigenvalues above that method's valence band, aligned by the far atoms with no charge correction. They're among the ten bands on either side of the last filled one, less those that spread over the cell. Without spin or spin–orbit coupling each holds two electrons. HSE06's solid reservoirs have r²SCAN+rVV10's cells, which are scaled to its own minimum unless they hold layers, chains or molecules. In a limit that is rich in one of the host's elements, the monolayer sets the other's, and no further compound is considered. A method in which the monolayer is unstable against its elements has no such limits. Heights count from the bent sheet, and nearest atoms are in Å from the defect's middle, with z along the normal. Moments are Hirshfeld's. A small v is a vacancy.", "notes": ["At the charge +2, r²SCAN+rVV10 didn't hold a further hole at the defect.", "At the charge +1, r²SCAN+rVV10 didn't hold a further hole at the defect.", "At the charge -1, HSE06 didn't hold a further electron at the defect.", "At the charge -2, r²SCAN+rVV10 didn't hold a further electron at the defect."], "host_values": {"lattice_constants_Å": {"HSE06": [3.221], "r²SCAN+rVV10": [3.233], "rev-vdW-DF2": [3.238]}, "bonds_in_HSE06_Å": {"W–Se": [2.51]}, "band_gap_eV": {"HSE06": 2.15, "screened hybrid": 2.67, "r²SCAN+rVV10": 1.77, "rev-vdW-DF2": 1.55, "r²SCAN+rVV10 with spin–orbit coupling": 1.42}, "valence_band_from_the_vacuum_eV": {"HSE06": -5.4, "screened hybrid": -5.7, "r²SCAN+rVV10": -5.26, "rev-vdW-DF2": -5.24, "r²SCAN+rVV10 with spin–orbit coupling": -5.03}, "static_screening_length_in_r²SCAN+rVV10_Å": 43.5, "formation_energy_eV_per_formula_unit": {"HSE06": -1.9, "r²SCAN+rVV10": -1.58, "rev-vdW-DF2": -1.44}}, "formation_energy_when_neutral_eV": {"from α-S and solid Se (P3_121)": {"HSE06": -0.48, "r²SCAN+rVV10": -0.54, "rev-vdW-DF2": -0.58}, "on the two limits": "They are lower bounds, since a guest's own compounds with the host's elements may form first, which can raise them by several eV.", "W-rich, with S from α-S": {"HSE06": -1.43, "r²SCAN+rVV10": -1.33, "rev-vdW-DF2": -1.3}, "Se-rich, with S from α-S": {"HSE06": -0.48, "r²SCAN+rVV10": -0.54, "rev-vdW-DF2": -0.58}}, "charge_with_the_Fermi_level_at_mid_gap": {"HSE06": "0", "screened hybrid": "0", "r²SCAN+rVV10": "0", "rev-vdW-DF2": "0"}, "charges_stable_within_the_gap": {"HSE06": [0], "screened hybrid": [0]}, "charge_transition_levels": [], "agreement_of_the_methods": "HSE06, r²SCAN+rVV10 and rev-vdW-DF2 agree on the sign of the formation energy from the elements, and span 0.10 eV, or 17% of the largest. HSE06, screened hybrid, r²SCAN+rVV10 and rev-vdW-DF2 agree on its charge at mid-gap.", "states": [{"charge": 0, "method": "HSE06", "net_spin_μB": 0, "structure": "One S lies 0.18 Å inwards from a site of Se, with 3 W at 2.39 Å.", "Bader_charges_e": ["S -0.79"], "one_electron_levels_in_the_gap_eV": {"HSE06": [], "r²SCAN+rVV10 with spin–orbit coupling": []}, "nearest_atoms": ["S 0.00 0.00 1.48", "W 0.00 -1.84 -0.04", "W -1.59 0.92 -0.03", "W 1.59 0.92 -0.04", "Se 1.60 -2.77 1.66", "Se -1.60 -2.77 1.67", "Se -1.60 2.77 1.67", "Se 3.20 0.00 1.67", "Se 1.60 2.77 1.67", "Se -3.20 0.00 1.67", "Se 0.00 0.00 -1.75"]}], "run_times": ["r²SCAN+rVV10 single point in our DFT code (48 atoms): 22 s on 4 vCPUs (AMD EPYC).", "r²SCAN+rVV10 rough relaxations of the search, up to eight in turn, in our DFT code, 13 runs (48 atoms): 23 to 1,318 s each on 4 vCPUs (AMD EPYC, AMD EPYC 9755).", "relaxations with a learned potential, and not DFT (48 atoms): 7 s on one shared H100.", "r²SCAN+rVV10 single point in our DFT code, 3 runs (108 atoms): 70 to 133 s each on 16 vCPUs (AMD EPYC 9755, Intel Xeon, Intel Xeon 6975P-C).", "r²SCAN+rVV10 relaxation in our DFT code, 7 runs (108 atoms): 101 to 272 s each on 16 vCPUs (AMD EPYC 9755, Intel Xeon 6975P-C).", "HSE06 single point in our DFT code (108 atoms): 206 s on 16 vCPUs (Intel Xeon).", "HSE06 relaxation in our DFT code, 2 runs (108 atoms): 13 to 21 s each on one H100.", "HSE06 search for a lower electronic state in our DFT code (108 atoms): 49 s on one H100.", "r²SCAN+rVV10 search for a lower electronic state in our DFT code (108 atoms): 638 s on 16 vCPUs (AMD EPYC 9755).", "screened hybrid single point in our DFT code (108 atoms): 26 s on one H100.", "screened hybrid single point with a search for a lower electronic state in our DFT code (108 atoms): 52 s on one H100.", "rev-vdW-DF2 single point in our DFT code (108 atoms): 39 s on 16 vCPUs (Intel Xeon).", "rev-vdW-DF2 relaxation with a search for a lower electronic state in our DFT code (108 atoms): 92 s on 16 vCPUs (AMD EPYC 9755).", "r²SCAN+rVV10 spin–orbit single point in our DFT code (108 atoms): 21 s on one H100.", "r²SCAN+rVV10 spin–orbit single point with a search for a lower electronic state in our DFT code (108 atoms): 20 s on one H100."]}